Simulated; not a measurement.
{"formula": "VMnAl", "space_group": "P4/nmm", "property": "Bader charges", "method": {"name": "r²SCAN, with Bader's analysis of the density", "program": "our DFT code", "known_error": "In our tests on over 100 crystals, our DFT code's and VASP's mean charges of an element differed by 0.01 e in the median, and by about 0.3 e at most, in perchlorates, where our DFT code's match a calculation with all the electrons."}, "notes": ["A Bader charge is not an oxidation state: in a salt it's usually smaller, and in an alloy it also counts how the atoms share the space.", "Our own script averages the atoms' charges, and gives any maximum of the density on a bond between two like atoms of a non-metal or metalloid to those atoms.", "Electrons between the atoms, as in an electride, count as an atom's unless the density has a maximum there.", "The remaining notes are on the crystal's structure and ground state.", "r²SCAN can give a metal moments that are too large, or that the real one lacks, and can choose the wrong order.", "r²SCAN's large moments on V made several metals' volumes over 5% too large in our tests."], "caution": "The crystal's structure or ground state is in some doubt; see the notes after the results.", "values": {"mean_charges_e": {"V": 0.42, "Mn": -0.71, "Al": 0.28}, "mean_basin_volumes_Å3": {"V": 12.4, "Mn": 15.9, "Al": 13.5}}, "structure": {"origin_choice": 2, "cell": {"a": 3.096, "c": 8.715}, "sites": [["V", "2c", 0.25, 0.25, 0.0892], ["Mn", "2c", 0.25, 0.25, 0.7589], ["Al", "2c", 0.25, 0.25, 0.4068]], "relaxed_in": "r²SCAN", "starting_structure": "a calculated one from the Open Quantum Materials Database"}, "ground_state": {"method": "r²SCAN", "program": "our DFT code", "energy_above_hull_meV_per_atom": 135, "magnetic_order": "antiferromagnetic"}, "notes_on_the_results": {"notes": ["The remaining notes are on the crystal's structure and ground state.", "Another structure of this formula, one from OQMD in space group I4mm, lies 104 meV per atom below the crystal."]}, "run_times": {"this_property": ["Our DFT code, r²SCAN single point with Bader charges (6 atoms, 968 k-points, spin-polarised): 85 s on 4 vCPUs (AMD EPYC)."]}}